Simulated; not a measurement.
{"formula": "La", "space_group": "P6_3/mmc", "property": "the elastic constants, and the bulk, shear and Young's moduli", "method": {"name": "small strains, starting from the crystal as relaxed in PBE+D3", "program": "our DFT code", "run_in": "PBE+D3", "as_run": ["Our DFT code strained the relaxed crystal, in PBE+D3."], "in_general": "The cell is strained slightly along each independent direction, its atoms are relaxed, and the elastic constants are read from the stresses, in the ground state's own method and magnetic order. The moduli are Hill's means for a dense polycrystal at 0 K. They say how a perfect crystal gives at first, and nothing of when it yields or breaks. Our DFT code, VASP or ABINIT gives the forces and stresses, and our own scripts fit the constants to them. Outside our DFT code they also relax the atoms, and they correct VASP's stress for its cutoff."}, "notes": ["Our DFT code strained the relaxed crystal, in PBE+D3."], "values": {"bulk_modulus_in_GPa": 26, "shear_modulus_in_GPa": 18, "Young's_modulus_in_GPa": 45}, "structure": {"cell": {"a": 3.67, "c": 11.761}, "sites": [["La", "2a", 0, 0, 0], ["La", "2c", "1/3", "2/3", 0.25]], "relaxed_in": "PBE+D3", "starting_structure": "a measured one from the Crystallography Open Database"}, "notes_on_the_results": {"notes": ["Elastic constants in GPa (atoms relaxed under strains of about 2%, x along a and y in the plane of a and b): C₁₁ = 53.9, C₁₂ = 18.3, C₁₃ = 8.7, C₃₃ = 59.4, C₄₄ = 15.8.", "A polycrystal, by Hill's mean: bulk modulus 26.5 GPa, shear modulus 18.4 GPa, Young's modulus 44.7 GPa, Poisson's ratio 0.22."]}, "run_times": {"this_calculation": ["Our DFT code, PBE+D3 relaxation in a fixed cell for the elastic constants, 4 runs (4 atoms, 2,800 k-points): from 4 s (1 step) to 33 s (4 steps) on 16 vCPUs, summing to 73 s."]}}